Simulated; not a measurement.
{"formula": "CuGaZrTe3", "space_group": "P2_1/m", "property": "spin–orbit splittings at the band edges", "method": {"name": "r²SCAN with spin–orbit coupling", "program": "dft", "known_error": "In our tests on 11 semiconductors with no atom heavier than tellurium, r²SCAN's split-off energies were typically 5% under the measured ones (in Carrier and Wei, arXiv:cond-mat/0403409), while its gaps are usually too narrow, and its spin splittings have had only one test against measurement (Sakano et al., arXiv:1205.3005)."}, "notes": ["The bands, and so the gap, were made self-consistent with spin–orbit coupling, with no atom moved.", "The remaining notes are on the crystal's structure and ground state.", "r²SCAN+rVV10 puts Cu's and Ag's filled d levels too high, so such a compound's gap is typically 0.6 to 1.1 eV too narrow, and can close."], "values": {"r²SCAN_gap_without_the_coupling_eV": 0.07, "r²SCAN_gap_with_the_coupling_eV": 0.0}, "structure": {"cell": {"a": 8.662, "b": 4.022, "c": 9.548, "beta": 106.92}, "sites": [["Cu", "2e", 0.0816, 0.25, 0.0907], ["Ga", "2e", 0.2133, 0.25, 0.7479], ["Zr", "2e", 0.692, 0.25, 0.677], ["Te", "2e", 0.0864, 0.25, 0.3642], ["Te", "2e", 0.5615, 0.25, 0.3479], ["Te", "2e", 0.7605, 0.25, 0.9843]], "relaxed_in": "r²SCAN+rVV10", "starting_structure": "a calculated one from the Alexandria database"}, "ground_state": {"method": "r²SCAN+rVV10", "program": "dft", "energy_above_hull_meV_per_atom": 124, "magnetic_order": "none"}, "notes_on_the_results": {"notes": ["With the coupling any gap is under 0.05 eV in this functional, so there are no band edges to tell of.", "HSE06 with the coupling keeps a gap, of 0.16 eV.", "The remaining notes are on the crystal's structure and ground state.", "Spin–orbit coupling takes the ground state's density of states at the Fermi level from 0.00 to 0.03 per eV per atom."]}, "run_times": {"this_property": ["r²SCAN single point, 2 runs (12 atoms): 13 s (36 k-points) and 36 s (120 k-points) on 4 vCPUs (AMD EPYC).", "r²SCAN single point with band energies, 2 runs (12 atoms, 72 k-points): 9 s (bands at 40 k-points) and 15 s (bands at 129 k-points) on 16 vCPUs (AMD EPYC).", "r²SCAN single point with band energies, 2 runs (12 atoms, 72 k-points): 23 s (bands at 6 k-points) and 33 s (bands at 30 k-points) on 4 vCPUs (AMD EPYC).", "r²SCAN+SOC single point with band energies (12 atoms, 48 k-points, with a search for the band edges over many further k-points): 28 s on 16 vCPUs (AMD EPYC).", "Together these used 21 vCPU-minutes."]}}